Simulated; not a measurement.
{"property": "migration barrier of a dopant or an impurity", "host": "MoS2", "host_structure": "bulk 2H", "guest": "Au", "defect": "interstitial Au", "charge": 1, "unpaired_electrons": 0, "choice_of_charge": "A rough first look in r²SCAN tried the charges +3, +1, 0 and −1, and set aside +3, for which it had no lowest form that held its carriers. This one was taken as the lowest of the rest over part of the gap. It needn't be the stable one at a given Fermi level.", "definition": "The highest point of the lowest path that was found on which the guest can travel without end in at least one direction, counted from the defect's lowest form (a form is a relaxed local minimum), at a fixed charge and spin. As for diffusion in equilibrium, the path needn't pass through that form, though a guest that starts there has to get out of it first. The guest may take a host atom's site while that atom stays beside it (within 3.3 Å for the lowest form, unless the path has a lower one, and about 4.7 Å on the way, or 0.3 Å more in the larger cell). It leaves out the energy to form the defect, and any trapping at others.", "method": "Plane-wave PAW DFT in our DFT code, on the host's measured lattice (Physical Review B 65, 092105, 2002), with the supercell fixed and all atoms free, but for one far atom in each layer, whose two coordinates along the layer were fixed to keep the layers in register. Forms were relaxed from many starts and joined by climbing-image elastic bands, in r²SCAN at 420 eV, in 72 sites with one mean-value k-point. The search then went on from its low forms and hops in 192 sites with one mean-value k-point. In all it took 78 relaxations and 44 bands in r²SCAN. r²SCAN's barrier is from single points on the deciding structures, at 520 eV with 2×2×2 k-points. HSE06's adds to each of those the change from r²SCAN to HSE06 in the 72-site cell, where both relaxed the forms and the bands. HSE06 had no search of its own. The barrier has no spin polarisation. Single points at 420 eV, with the searches' k-points, then tested the lowest form and the highest saddle against r²SCAN's triplet and, if that lay under 2.5 eV above, against a start with opposite spins. Warnings about magnetism can come from those. A charged cell has a uniform background, and no correction, which would nearly cancel in a barrier. There is no zero-point, thermal, spin–orbit or added dispersion term.", "known_errors": "Against measured barriers of interstitials, r²SCAN missed 13 in covalent semiconductors, mostly silicon, by 0.11 eV on average (at worst 0.75 too low); 5 of H, Li and He in TiO₂, SnO₂ and In₂O₃ by 0.42 eV on average (at worst 1.15 too low); and 10 loosely measured ones, most in nitrides, by 0.43 eV on average (at worst 1.15 too low). HSE06 did about as well. None was of a halogen or in HfO₂, ZrO₂ or Al₂O₃, and a measured barrier can include trapping or be along a harder direction. The search can miss a lower form or path. A second one, with other random starts and twice the effort, moved 3 of 97 barriers by over 0.1 eV. VASP, on the same structures, came within 0.02 eV of 18 r²SCAN barriers of closed-shell defects in hosts with a gap, on average, and 0.11 at worst.", "doubts": ["Some of these results are doubtful; see the notes after them."], "migration_barrier_eV": {"r2SCAN": 0.29, "HSE06": 0.25}, "r2SCAN_barrier_is_for_travel": "within the (0 0 1) plane", "directions": {"about": "These are r²SCAN's as relaxed, and those by extent count from form A. Directions and planes are in the conventional cell, and stand for their equivalents, which together may span more dimensions than one path does. All but the lowest had a lighter search, and so are upper bounds.", "r2SCAN_barriers_by_extent_of_travel_eV": {"within the (0 0 1) plane": 0.29}}, "path": {"about": "Structures and energies here are r²SCAN's as relaxed, before the final single points, and energies count from form A. A letter stands for all of a form's copies by symmetry, and a hop may be taken either way. Up to five of the lowest forms are listed, with those on the path. Other atoms than those named may lie well off their sites.", "forms": {"A": {"r2SCAN_energy_eV": 0.0, "is": "Au between the sites. Nearest to the guest are 1 S at 2.19 Å and 3 S at 2.41 to 2.42 Å."}, "B": {"r2SCAN_energy_eV": 0.25, "is": "Au between the sites. Nearest to the guest are 6 S at 2.52 Å."}, "C": {"r2SCAN_energy_eV": 2.75, "is": "Au on a site of S, with a displaced S atom 2.4 Å from it. Nearest to the guest are 1 S at 2.35 Å and 3 Mo at 2.70 to 2.80 Å."}}, "hops": [{"hop": 1, "between": ["A", "A"], "largest_moves": "Au by 1.9 Å", "r2SCAN_energies_along_it_eV": [0.0, 0.16, 0.29, 0.16, 0.0], "is_the_highest": true}], "a_sequence_of_hops_that_repeats": [1], "at_the_highest_saddle": "Nearest to the guest are 2 S at 2.19 Å."}, "r2SCAN_as_relaxed_by_sites_in_the_supercell_eV": {"72": 0.4, "192": 0.29, "72, for the larger cell's form and saddle": 0.4}, "structures": {"about": "The cells are the host's measured ones. The atoms are those within 4.5 Å of the guest, in Å from it, as r²SCAN relaxed them. The saddle needn't lie beside the lowest form.", "space_group": "P6_3/mmc (194)", "conventional_cell_ang": [[3.169, 0.0, 0.0], [-1.585, 2.744, 0.0], [0.0, 0.0, 12.324]], "supercell_ang": [[12.676, 0.0, 0.0], [-6.338, 10.978, 0.0], [0.0, 0.0, 24.648]], "lowest_form": ["Au 0.00 0.00 0.00", "S 0.01 0.00 2.19", "S -1.71 -0.99 -1.38", "S 0.01 1.99 -1.37", "S 1.73 -0.99 -1.37", "Mo 0.01 0.00 -2.86", "S -3.14 -0.01 1.95", "S -1.57 -2.71 1.95", "S -1.55 2.73 1.95", "S 1.59 -2.71 1.95", "S 1.57 2.73 1.95", "S 3.16 -0.01 1.95", "S -3.16 1.84 -1.35", "S 0.01 -3.66 -1.35", "S 3.18 1.84 -1.35", "Mo -1.62 -0.94 3.57", "Mo 0.01 1.88 3.57", "Mo 1.64 -0.94 3.57", "Mo -3.19 0.02 -2.92", "Mo -1.58 -2.77 -2.92", "Mo -1.60 2.77 -2.92", "Mo 1.60 -2.77 -2.92", "Mo 1.62 2.77 -2.92", "Mo 3.21 0.02 -2.92"], "highest_saddle": ["Au 0.00 0.00 0.00", "S 0.00 -0.97 1.96", "S 0.00 0.98 -1.96", "S -1.57 -1.82 -1.73", "S 1.57 -1.82 -1.73", "S 1.57 1.82 1.73", "S -1.57 1.82 1.73", "Mo 0.00 -0.94 -3.35", "Mo 0.00 0.94 3.35", "S 3.15 -0.93 1.69", "S -3.15 0.93 -1.69", "S -3.15 -0.93 1.70", "S 3.15 0.93 -1.69", "Mo 1.64 -1.87 3.32", "Mo -1.64 1.87 -3.32", "Mo -1.64 -1.87 3.32", "Mo 1.64 1.87 -3.32", "S 1.59 -3.65 1.69", "S -1.59 -3.65 1.69", "S -1.59 3.65 -1.69", "S 1.59 3.65 -1.69"]}, "notes_on_the_results": {"doubts": ["r²SCAN's barrier changed by -0.11 eV from the smaller supercell to the larger, so it may not be converged in the cell's size. The larger has twice as many layers but is only 15% wider, so the guest is hardly more dilute along them."]}, "warnings_in_any_run_including_those_set_aside": {"cutoff_below_recommended": "The cutoff of 420 eV is below the recommended 500 eV.", "lost_moment": "An atom or the cell lost its initial magnetic moment.", "neb_end_point": "The first end point has a residual force of 0.0633 eV/Å, so the barrier from this end point is underestimated.", "neb_electronic_states": "The barrier may be based on energies from two different electronic states."}, "run_times": ["a first look at one charge, with several r²SCAN relaxations side by side, in our DFT code (73 atoms): 536 s on 16 vCPUs (AMD EPYC).", "a stretch of the search, which is many r²SCAN relaxations and elastic bands, in our DFT code, 2 runs (73 to 193 atoms): 4,268 to 5,999 s each on 16 vCPUs (AMD EPYC).", "r²SCAN single point, in our DFT code, 2 runs (73 atoms): 14 to 19 s each on 16 vCPUs (AMD EPYC).", "r²SCAN single point, at the higher cutoff and on the finer mesh, in our DFT code, 3 runs (193 atoms): 265 to 284 s each on 16 vCPUs (AMD EPYC).", "relaxations in r²SCAN and then in HSE06, in our DFT code (73 atoms): 82 s on 16 vCPUs (AMD EPYC).", "elastic bands in r²SCAN and then in HSE06, with their ends' relaxations, in our DFT code, 2 runs (73 atoms): 364 to 382 s each on 16 vCPUs (AMD EPYC).", "HSE06 single point, in our DFT code (73 atoms): 57 s on 16 vCPUs (AMD EPYC).", "r²SCAN single points that test a closed shell against spin-polarised states, in our DFT code (193 atoms): 624 s on 16 vCPUs (AMD EPYC).", "r²SCAN and HSE06 single points that test a closed shell against spin-polarised states, in our DFT code, 2 runs (73 atoms): 415 to 1,356 s each on 16 vCPUs (AMD EPYC, Intel Xeon)."]}